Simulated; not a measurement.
{"formula": "Na2PuBr6", "space_group": "Pnnm", "property": "magnetic ground state among collinear orders", "method": {"name": "r²SCAN+U (U = 1 eV on Pu)", "program": "dft", "known_error": "Our tests don't give its error for the magnetic order of a compound of Np or Pu, and it can choose the wrong order, or give one to a crystal that really has none."}, "notes": ["The moments are spins alone, and a site's is that within a sphere whose radius is about 0.4 of its atom's shortest bond.", "A label such as Br1 counts that element's sites, in the structure's order.", "The values with spin–orbit coupling rest on a further run, with no atom moved and the spins started along c. All the others leave it out. A small change in an actinide's spin doesn't show that the coupling matters little.", "The moments on plutonium are the spins alone, without the orbital moment, which opposes the spin and is usually as large or larger. The real moments on plutonium, and their order, may be quite different, or they may vanish.", "With spin–orbit coupling a gap in r²SCAN+U is usually too narrow, so it needn't be nearer the real one than the gap without."], "caution": "Some of these results are doubtful; see the notes after them.", "structure": {"cell": {"a": 6.673, "b": 7.409, "c": 12.254}, "sites": [["Na", "4e", 0, 0, 0.1778], ["Pu", "2c", 0, 0.5, 0], ["Br", "4g", 0.2295, 0.189, 0], ["Br", "8h", 0.2369, 0.6676, 0.1563]], "relaxed_in": "r²SCAN+U (U = 1 eV on Pu)", "starting_structure": "a calculated one from the Alexandria database"}, "values": {"magnetic_order": "ferromagnetic", "kind_of_order_is_decided_in_this_method": false, "net_moment_μB_per_formula_unit": 4.0, "magnetisation_T": 0.15, "site_moments_μB": {"Pu": 4.03, "Br1": -0.04, "Br2": -0.04}, "with_spin_orbit": {"sizes_of_spin_moments_μB": {"Pu": 3.83}, "net_spin_moment_μB_per_formula_unit": 3.88}, "without_it_on_the_same_k_points": {"sizes_of_spin_moments_μB": {"Pu": 4.03}, "net_spin_moment_μB_per_formula_unit": 4.0}, "list_of_orders": [{"order": "parallel spins", "energy_meV_per_magnetic_atom": 0}, {"order": "spins opposed in none of the Pu–Pu pairs at 6.67 Å, none at 7.41 Å and half at 7.90 Å", "energy_meV_per_magnetic_atom": 0.0}, {"order": "spins opposed in all of the Pu–Pu pairs at 6.67 Å, none at 7.41 Å and half at 7.90 Å", "energy_meV_per_magnetic_atom": 0.1}, {"order": "spins opposed in none of the Pu–Pu pairs at 6.67 Å, none at 7.41 Å and all at 7.90 Å", "energy_meV_per_magnetic_atom": 0.1}]}, "ground_state": {"method": "r²SCAN+U", "program": "dft", "energy_above_hull_meV_per_atom": 0}, "notes_on_the_results": {"notes": ["By their coarse meshes of k-points, the list's energies can be several meV off.", "The lowest orders that were compared lie within 1 meV per magnetic atom of each other, so in this method the crystal would order only below about 10 K, if at all, unless other pairs of spins couple more strongly.", "The magnetic order is undecided, since the lowest states are too close to rank with confidence. One of them has opposed spins and no net moment, and the values are for another.", "This is the lowest state found from six collinear starts. The list's distances and energies, per Pu, are from rougher runs with fewer k-points, on the structure relaxed from parallel spins. With the full k-points, and relaxed only where that promised a gain, the best other state of short period (spins opposed in none of the pairs at 6.67 Å, none at 7.41 Å and all at 7.90 Å) lies 0.1 meV per Pu higher. An order that turns over less often, as with two layers up and two down, or unevenly, as with one spin in four, lies closer to parallel spins, at 0.0 meV per Pu with the full k-points, but isn't counted as the best other state. At least one more order whose period is longer than the shortest in its direction lies closer too, and isn't counted either. In the rougher runs, an opposed order at +0.2 meV per Pu has a gap in r²SCAN+U that is 0.06 eV wider than parallel spins'. The list leaves out further states, from +0.2 up.", "The electrons with a U may settle in several states, and this is the lowest that a search found in this cell."]}}